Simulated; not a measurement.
{"formula": "K3Li2F7", "space_group": "P2/m", "property": "electric field gradients and quadrupole couplings", "method": {"name": "r²SCAN", "program": "dft", "known_error": "In our tests on 74 crystals, none a known magnet or with a U, 83 quadrupole couplings lay typically 10% from the measured ones, but small ones can be far off, and in four salts with nearly degenerate d orbitals Fe's Mössbauer splittings were mostly 1.6 to 3 times too large."}, "notes": ["The gradients are for atoms at rest. Vzz is the tensor's principal value of largest size. A coupling is the size of eQVzz/h, for the isotope's tabulated quadrupole moment Q (Stone, IAEA, INDC(NDS)-0833, 2021). A site's number counts its element's sites in the structure's order.", "The gradients are those of the magnetic state, whose order, uneven filling of the orbitals or slight distortion can give a site a gradient or an asymmetry that the structure's symmetry forbids. Where it makes a site's atoms differ, the largest is given. An NQR line leaves out the hyperfine field of that order, which would split it.", "The remaining notes are on the crystal's structure and ground state.", "r²SCAN can give a metal moments that are too large, or that the real one lacks, and can choose the wrong order."], "caution": "The crystal's structure or ground state is in some doubt; see the notes after the results.", "structure": {"cell": {"a": 3.9, "b": 3.698, "c": 11.464, "beta": 97.54}, "sites": [["K", "1a", 0, 0, 0], ["K", "2m", 0.147, 0, 0.3607], ["Li", "2n", 0.437, 0.5, 0.8387], ["F", "1e", 0.5, 0.5, 0], ["F", "2m", 0.4181, 0, 0.7954], ["F", "2n", 0.0755, 0.5, 0.1955], ["F", "2n", 0.3451, 0.5, 0.5606]], "relaxed_in": "r²SCAN", "starting_structure": "a calculated one from the Alexandria database"}, "values": {"sites": {"K1": {"Vzz_1e21_V_per_m2": 1.41, "asymmetry": 0.02, "isotope": "39K", "quadrupole_coupling_size_MHz": 2.06, "highest_NQR_line_MHz": 1.03}, "K2": {"Vzz_1e21_V_per_m2": -0.82, "asymmetry": 0.27, "isotope": "39K", "quadrupole_coupling_size_MHz": 1.19, "highest_NQR_line_MHz": 0.601}, "Li": {"Vzz_1e21_V_per_m2": -0.04}, "F1": {"Vzz_1e21_V_per_m2": -0.9, "asymmetry": 0.36}, "F2": {"Vzz_1e21_V_per_m2": 10.0, "asymmetry": 0.25}, "F3": {"Vzz_1e21_V_per_m2": 8.12, "asymmetry": 0.53}, "F4": {"Vzz_1e21_V_per_m2": 25.4, "asymmetry": 0.06}}}, "ground_state": {"method": "r²SCAN", "program": "dft", "energy_above_hull_meV_per_atom": 41, "magnetic_order": "ferromagnetic", "kind_of_order_is_decided_in_this_method": false}, "notes_on_the_results": {"notes": ["At K1, K2, F1, F2, F3 and F4, a coarser mesh of k-points may change the gradient by up to a quarter, or by 0.04 × 10²¹ V/m² where it is small.", "At Li the asymmetry comes out as 0.18, with Vzz along b, and 7Li's coupling and highest NQR line as 0.036 and 0.018 MHz. Only Vzz is given as a value, and it shows only that the gradient is near zero, since in a metal so small a one may be mostly the k-mesh's noise.", "The remaining notes are on the crystal's structure and ground state.", "The crystal's relaxation began in space group Cmmm with 12 atoms in the primitive cell, and didn't keep that symmetry.", "Started from a learned potential's guess instead, DFT relaxes the crystal into another form, with space group C2/m and 13.89 Å³ per atom, which is 7 meV per atom lower, and which the energy above the hull doesn't count.", "The magnetic order is undecided, since an order that lay near or below parallel spins in rougher runs has no final run on this structure.", "The ground state's Fermi level lies about 0.4 eV below a gap of about 0.8 eV, with 1 hole between them for every 12 atoms. The crystal's carriers and moments are those of holes in its anions' p bands. A functional without exact exchange spreads such holes too far, and so can a hybrid on the same symmetric structure. A real crystal would probably trap them, on single anions or in bonds between two, and not be a magnetic metal."]}, "run_times": {"this_property": ["r²SCAN single point with electric field gradients, 2 runs (24 atoms, spin-polarised): 85 s (300 k-points) and 3.1 min (576 k-points) on 16 vCPUs (Intel Xeon)."]}}